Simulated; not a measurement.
{"formula": "Rh5SnAs", "space_group": "P4/mmm", "property": "optical response and colour of a metal", "method": {"name": "r²SCAN", "program": "dft", "known_error": "In our tests on 21 metals, its reflectance near 633 nm missed the measured one by 4 percentage points in the median, but by 19 to 28 in copper, TiN and AuAl₂, and in an earlier test by 38 in VN."}, "notes": ["The spectrum is that of independent particles, without local fields or spin–orbit coupling. The free electrons' damping isn't calculated, but taken as 0.1 eV. The transitions between bands are smeared by 0.1 eV, and their lifetimes, which would smooth peaks and dips, are left out.", "A reflectance is a flat surface's at normal incidence, and the colour is that of its mirror reflection in daylight. They and ε are means over polarisations. The film is free-standing and has that mean ε, and the sunlight is AM1.5G. The sphere is far smaller than the wavelength, and a value for a range is a mean over photon energy. The dip is the lowest clear local minimum from 390 to 750 nm, and its place is only rough.", "The lowest plasmon is taken as the first energy at which ε₁ rises through zero with an ε₂ under 2, or under 5 if that zero is sharp. The strongest peak of energy loss can lie far higher. Over 8 eV ε₁ often grazes zero, so the plasmon can be many eV wide, and another zero could have counted. Its energy hasn't been tested against measurement."], "structure": {"cell": {"a": 4.02, "c": 6.619}, "sites": [["Rh", "1a", 0, 0, 0], ["Rh", "4i", 0, 0.5, 0.286], ["Sn", "1c", 0.5, 0.5, 0], ["As", "1b", 0, 0, 0.5]], "relaxed_in": "r²SCAN", "starting_structure": "a calculated one from the Open Quantum Materials Database"}, "values": {"unscreened_plasma_energy_of_free_electrons_eV": 4.42, "least_unscreened_plasma_energy_over_polarisations_eV": 4.33, "polarisation_of_plasmon_and_onset": "none, as they are those of the mean ε", "lowest_plasmon_eV": 20.7, "interband_onset_eV": null, "reflectance_percent": {"450 nm": 61, "550 nm": 63, "633 nm": 59, "650 nm": 59}, "permittivity_at_633_nm": {"ε1": -1.3, "ε2": 28}, "dip_in_reflectance": {"wavelength_nm": 740, "reflectance_percent": 57}, "interband_ε2": {"0.5 eV": 85, "0.75 eV": 62, "1 eV": 41, "1.25 eV": 34, "1.5 eV": 25, "2 eV": 28, "3 eV": 13, "5 eV": 6.8}, "plasmonic_quality_−ε1/ε2_at_633_nm": 0.05, "colour_CIELAB": {"L*": 83, "a*": -3, "b*": 1, "C*": 3}, "sunlight_absorbed_by_an_opaque_piece_percent": 36, "daylight_through_a_10_nm_film_percent": 16, "width_of_hyperbolic_range_eV": 0.0, "absorption_of_a_small_sphere_in_water_um2_per_um3": {"400 to 700 nm": 13, "700 to 1350 nm": 4.7}, "mean_interband_ε2_from_800_to_2500_nm": 48}, "ground_state": {"method": "r²SCAN", "program": "dft", "energy_above_hull_meV_per_atom": 76, "magnetic_order": "none"}, "notes_on_the_results": {"notes": ["The free electrons' plasma energy is 4.42 eV (4.3 across c and 4.6 along c). The mean ε₁ first rises through zero at 1.64 eV, but with an ε₂ of 24 that is too damped to count as a plasmon. The lowest zero that is sharp, or has little loss, is the plasmon at 20.70 eV.", "The mean ε₂ of the transitions between bands is already over 1 at 0.3 eV, the lowest energy that is looked at, so no onset is given. A clear window, in which it stays under 1 just above the plasmon, is looked for only where the plasmon lies under 5 eV.", "At 633 nm, by axis, ε is −3.0 + 33i across c and 2.1 + 20i along c. Depending on the polarisation, it reflects 63% across c and 52% along c, a contrast of 11 points.", "The absorption of a small sphere of it in water has no strong, clear peak between 0.5 and 5 eV, but rises to 75 μm² per μm³ by 5 eV. The sphere's plasmon needs ε₁ near −3.5 and a small ε₂.", "From 6.31 eV to 7.01 eV, ε₁ is negative for one polarisation and positive for another, and that is the widest of several such stretches. But to count as hyperbolic it has to be larger in size than ε₂ in both, and no such range is 0.05 eV wide. Within that stretch it comes nearest at 6.48 eV, where ε is −0.45 + 5.0i across c and 0.43 + 5.0i along c."]}, "run_times": {"this_property": ["r²SCAN single point with independent-particle optics (7 atoms, 576 k-points, 117 bands, k·p interpolation between the k-points): 99 s on 4 vCPUs (Intel Xeon)."]}}